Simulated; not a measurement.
{"formula": "Ba2(C3O3N3)(OCN)", "space_group": "P-1", "property": "orbital make-up of the electronic states", "method": {"name": "r²SCAN, with Löwdin's projections of the states", "program": "our DFT code", "known_error": "In our tests on 61 crystals, our DFT code and VASP agreed within 0.05 eV on a centre and 1 point on a share nine times in ten, but another choice of orbitals often changes a share by 10 to 60% of itself, and typically moves a centre by 0.1 eV, or by 0.3 for an early metal's d and 0.7 for a metal's p."}, "notes": ["Our DFT code projects the states on free atoms' orbitals, made orthogonal by Löwdin's method, and our own script averages over energy, so counts and shares are approximate.", "A shell's centre is the mean energy of the middle 80% of its filled states, over all its element's atoms, and its marks are the means around their 10% and 90% points. Its count includes its share of the bonds, so a formally empty shell has one too.", "What a shell has below the lowest energy that is counted, as in the 2s bands of N, O and F, is left out, so its count can be short.", "Energies are from the valence-band top, and states are counted down to −12 eV, or −17 for Ba 5p. A shell may have gaps between its marks, so its centre is a mean and needn't be a level. Weight in a distant band can pull a mark far out, and the centre too.", "The shares of the highest filled and the lowest empty state are means over any states that are degenerate with them. Those within 0.3 eV can differ, since a flatter band nearby can outweigh that state.", "The rest of the states lies in shells that aren't named, such as most elements' outer s, or in no orbital, as between the atoms. Most metals' empty p shells aren't projected on, so their neighbours' counts and shares take in part of that weight.", "The empty d shell of Ba is projected on for the shares, and not for the counts.", "The d shell of Ba is wide enough to take in part of the neighbours' states, so its weight in the filled states can be too high.", "These states are calculated without spin–orbit coupling, which would split Ba 5p.", "The remaining notes are on the crystal's structure and ground state.", "A real form can lie above another if it is made at high pressure or temperature. DFT can also misrank two forms, as r²SCAN puts rutile above anatase, and hcp Co above bcc.", "The gap in r²SCAN is typically 20 to 30% too narrow, by our tests."], "structure": {"cell": {"a": 6.937, "b": 7.123, "c": 9.141, "alpha": 83.25, "beta": 76.47, "gamma": 61.22}, "sites": [["Ba", "2i", 0.1203, 0.1906, 0.1268], ["Ba", "2i", 0.2399, 0.2156, 0.6227], ["C", "2i", 0.2063, 0.756, 0.5086], ["C", "2i", 0.2271, 0.6935, 0.1537], ["C", "2i", 0.4019, 0.4278, 0.8505], ["C", "2i", 0.4416, 0.3498, 0.2349], ["O", "2i", 0.0345, 0.8471, 0.1361], ["O", "2i", 0.1012, 0.6571, 0.5556], ["O", "2i", 0.2299, 0.3941, 0.8734], ["O", "2i", 0.4526, 0.17, 0.285], ["N", "2i", 0.2366, 0.5074, 0.2138], ["N", "2i", 0.3023, 0.8568, 0.4616], ["N", "2i", 0.3743, 0.6213, 0.7944], ["N", "2i", 0.4055, 0.7314, 0.1167]], "relaxed_in": "r²SCAN", "starting_structure": "a measured one from the Crystallography Open Database"}, "values": {"filled_shells": {"Ba 5p": {"electrons_per_atom": 6.0, "centre_eV": -10.63, "lower_mark_eV": -11.0, "upper_mark_eV": -9.1}, "C 2p": {"electrons_per_atom": 1.8, "centre_eV": -5.53, "lower_mark_eV": -9.1, "upper_mark_eV": -2.6}, "O 2p": {"electrons_per_atom": 4.9, "centre_eV": -3.08, "lower_mark_eV": -7.1, "upper_mark_eV": -0.4}, "N 2p": {"electrons_per_atom": 3.9, "centre_eV": -2.73, "lower_mark_eV": -9.0, "upper_mark_eV": -0.3}}, "shares_within_0.3_eV_of_the_valence_band_top_percent": {"N 2p": 53, "O 2p": 40, "C 2p": 3, "Ba 5d": 2, "the rest": 3}, "shares_within_0.3_eV_of_the_conduction_band_bottom_percent": {"C 2p": 46, "Ba 5d": 19, "N 2p": 16, "O 2p": 13, "the rest": 5}, "shares_of_the_highest_filled_state_percent": {"N 2p": 66, "O 2p": 27, "C 2p": 3, "Ba 5d": 2, "the rest": 2}, "shares_of_the_lowest_empty_state_percent": {"C 2p": 42, "Ba 5d": 27, "N 2p": 14, "O 2p": 10, "the rest": 6}}, "ground_state": {"method": "r²SCAN", "program": "our DFT code", "energy_above_hull_meV_per_atom": 28, "magnetic_order": "none"}, "notes_on_the_results": {"notes": ["The highest energy at which Ba 5p holds most of the states is −10.35 eV, and the next band begins 0.50 eV above that.", "The remaining notes are on the crystal's structure and ground state.", "The crystal lies 28 meV per atom above another structure of this formula, one from the Materials Project in space group R-3c."]}, "run_times": {"this_property": ["Our DFT code, r²SCAN single point with density of states, 2 runs (28 atoms, 60 k-points, 630-point k-mesh for the density of states): 94 s to 1.7 min each on 16 vCPUs (AMD EPYC).", "Of these, the runs added for the analysis of the shells (methods run: r²SCAN) used 25 vCPU-minutes.", "Of these, the runs added for the analysis of the band edges (methods run: r²SCAN) used 27 vCPU-minutes.", "A calculation may also rest on runs that weren't added for it."]}}